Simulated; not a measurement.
{"formula": "Mg3Pd4Al2", "space_group": "P-3m1", "property": "relaxed structure and formation energy", "method": {"name": "r²SCAN", "program": "dft", "known_error": "On alloys and other crystals with few anions or none in our tests, it missed measured formation enthalpies by 0.05 eV per atom and volumes by 1.5% on average. Its competing phases and elements may have used any of our builds. Put on one zero, their energies agreed within 0.13 meV per atom in nine of ten, but about one magnetic run in fifty ended in another state."}, "notes": ["A learned potential took the relaxation's first steps, and DFT finished it. No distortion of lower symmetry was looked for, except any that an order of spins or orbitals brings, so the crystal may be unstable against one.", "The hull is built from a list of measured and predicted phases of these elements, in the same method. Most of those were relaxed by a learned potential and then loosely by DFT, which in a few left the potential's cell as it was.", "In our tests the cohesive energies of 22 transition metals missed by 0.4 eV per atom on average, and a compound carries its elements' errors in proportion.", "The states at the Fermi level are averaged over about 0.1 eV.", "A label such as Mg1 counts that element's sites, in the structure's order.", "The formation energy is relative to hcp Mg, fcc Pd (ferromagnetic in r²SCAN, unlike the real metal; the moments lower that metal by about 10 meV per Pd atom) and fcc Al.", "Our list of phases has no other structure of this formula, so none was compared."], "structure": {"cell": {"a": 4.374, "c": 8.36}, "sites": [["Mg", "1a", 0, 0, 0], ["Mg", "2d", "1/3", "2/3", 0.426], ["Pd", "2c", 0, 0, 0.3218], ["Pd", "2d", "1/3", "2/3", 0.1079], ["Al", "2d", "1/3", "2/3", 0.7916]], "relaxed_in": "r²SCAN", "before_relaxation": {"source": "a calculated one from the Alexandria database", "space_group": "P-3m1", "cell": {"a": 4.401, "c": 8.462}, "sites": [["Mg", "1a", 0, 0, 0], ["Mg", "2d", "1/3", "2/3", 0.4267], ["Pd", "2c", 0, 0, 0.3225], ["Pd", "2d", "1/3", "2/3", 0.1086], ["Al", "2d", "1/3", "2/3", 0.7929]]}}, "values": {"formation_energy_eV_per_atom": -0.728, "energy_above_hull_meV_per_atom": 46, "cohesive_energy_eV_per_atom": 3.92, "band_gap_eV": 0.0, "states_at_fermi_level_per_eV_per_atom": 0.35, "unenhanced_sommerfeld_coefficient_mJ_per_K2_per_mol_of_atoms": 0.82, "density_g_per_cm3": 6.62, "volume_Å3_per_atom": 15.39, "magnetic_order": "none", "dimensions_of_bonding": 3, "is_polar": false, "nearest_neighbours_Å": {"Pd–Al": 2.64, "Mg–Pd": 2.66}, "neighbours": {"Mg1": "8 Pd (6 at 2.68 and 2 at 2.69 Å) and 6 Al at 3.07 Å", "Mg2": "4 Pd (1 at 2.66 and 3 at 2.67 Å), 3 Mg at 2.81 Å and 4 Al (1 at 3.06 and 3 at 3.11 Å)", "Pd1": "4 Mg (3 at 2.67 and 1 at 2.69 Å), 3 Al at 2.70 Å and 4 Pd (1 at 2.98 and 3 at 3.09 Å)", "Pd2": "4 Al (1 at 2.64 and 3 at 2.66 Å), 4 Mg (1 at 2.66 and 3 at 2.68 Å) and 6 Pd (3 at 3.09 and 3 at 3.10 Å)", "Al": "7 Pd (1 at 2.64, 3 at 2.66 and 3 at 2.70 Å) and 7 Mg (1 at 3.06, 3 at 3.07 and 3 at 3.11 Å)"}, "lowest_mixture_of_other_formulas": [{"formula": "MgPd2Al", "space_group": "P4/mmm", "share_of_atoms": 0.667, "formation_energy_eV_per_atom": -0.838, "structure_is_from": "Alexandria"}, {"formula": "Mg3Pd2Al", "space_group": "Fd-3m", "share_of_atoms": 0.333, "formation_energy_eV_per_atom": -0.647, "structure_is_by_analogy": true}], "energy_above_that_mixture_meV_per_atom": 46}, "notes_on_the_results": {"notes": ["No lower state came from starting with parallel spins."]}, "run_times": {"relaxation_and_ground_state": ["The learned potential PET-MAD, first guess at the structure, which DFT may not use (9 atoms): 12 s on 4 vCPUs (AMD EPYC).", "r²SCAN single point, 5 runs (9 atoms): from 8 s (288 k-points, light settings) to 18 s (288 k-points, spin-polarised, light settings) on 4 vCPUs, summing to 70 s.", "r²SCAN relaxation, 2 runs (9 atoms): 8 s (375 k-points, 5 steps) and 9 s (726 k-points, 4 steps) on 16 vCPUs (AMD EPYC).", "r²SCAN single point with band energies (9 atoms, 405 k-points, bands at 208 k-points): 7 s on 16 vCPUs (AMD EPYC).", "Together these used 12 vCPU-minutes."]}}